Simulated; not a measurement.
{"formula": "SrPtSn2Ge", "space_group": "I4mm", "property": "band gap", "method": {"name": "HSE06, without phonons or spin–orbit coupling", "program": "dft", "known_error": "In our tests HSE06 closed several narrow gaps, of up to 0.3 eV, and an optical one of 0.75 eV. A zero can also be false where the real crystal has a lower symmetry."}, "structure": {"cell": {"a": 4.724, "c": 10.843}, "sites": [["Sr", "2a", 0, 0, 0], ["Pt", "2a", 0, 0, 0.3606], ["Sn", "4b", 0, 0.5, 0.243], ["Ge", "2a", 0, 0, 0.5843]], "relaxed_in": "r²SCAN", "starting_structure": "a calculated one from the Open Quantum Materials Database"}, "values": {"band_gap_eV": 0.0, "band_gap_with_spin_orbit_eV": null}, "ground_state": {"method": "r²SCAN", "program": "dft", "energy_above_hull_meV_per_atom": 0, "band_gap_eV": 0.0, "band_gap_with_spin_orbit_eV": 0.0, "magnetic_order": "none"}, "notes_on_the_results": {"notes": ["HSE06 with spin–orbit coupling wasn't run, since so plain a metal would have no gap with it either."]}, "run_times": {"this_property": ["HSE06 single point with band energies (5 atoms, 147 k-points, bands at 6 k-points): 77 s on 16 vCPUs (AMD EPYC)."]}}